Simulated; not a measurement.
{"formula": "TiIr4Al3", "space_group": "I4/mmm", "property": "Bader charges", "method": {"name": "r²SCAN, with Bader's analysis of the density", "program": "our DFT code", "known_error": "In our tests on over 100 crystals, our DFT code's and VASP's mean charges of an element differed by 0.01 e in the median, and by about 0.3 e at most, in perchlorates, where our DFT code's match a calculation with all the electrons."}, "notes": ["Sites are numbered by element in the order of the structure's list, and are given only where an element's atoms differ by 0.05 e or more.", "A Bader charge is not an oxidation state: in a salt it's usually smaller, and in an alloy it also counts how the atoms share the space.", "Our own script averages the atoms' charges, and gives any maximum of the density on a bond between two like atoms of a non-metal or metalloid to those atoms.", "Electrons between the atoms, as in an electride, count as an atom's unless the density has a maximum there.", "The values leave out spin–orbit coupling."], "structure": {"cell": {"a": 4.139, "c": 12.946}, "sites": [["Ti", "2a", 0, 0, 0], ["Ir", "8g", 0, 0.5, 0.1274], ["Al", "2b", 0, 0, 0.5], ["Al", "4e", 0, 0, 0.2508]], "relaxed_in": "r²SCAN", "starting_structure": "a calculated one from the Alexandria database"}, "values": {"mean_charges_e": {"Ti": 1.61, "Ir": -2.07, "Al": 2.22}, "charges_of_unlike_sites_e": {"Al1": 2.17, "Al2": 2.25}, "mean_basin_volumes_Å3": {"Ti": 8.4, "Ir": 22.3, "Al": 4.4}}, "ground_state": {"method": "r²SCAN", "program": "our DFT code", "energy_above_hull_meV_per_atom": 18, "magnetic_order": "none"}, "run_times": {"this_property": ["Our DFT code, r²SCAN single point with Bader charges (8 atoms, 800 k-points): 21 s on 4 vCPUs (AMD EPYC)."]}}